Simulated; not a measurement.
{"formula": "Ca3Au4Al7", "space_group": "C2/m", "property": "orbital make-up of the electronic states", "method": {"name": "r²SCAN, with Löwdin's projections of the states", "program": "our DFT code", "known_error": "In our tests on 61 crystals, our DFT code and VASP agreed within 0.05 eV on a centre and 1 point on a share nine times in ten, but another choice of orbitals often changes a share by 10 to 60% of itself, and typically moves a centre by 0.1 eV, or by 0.3 for an early metal's d and 0.7 for a metal's p."}, "notes": ["Our DFT code projects the states on free atoms' orbitals, made orthogonal by Löwdin's method, and our own script averages over energy, so counts and shares are approximate.", "A shell's centre is the mean energy of the middle 80% of its filled states, over all its element's atoms, and its marks are the means around their 10% and 90% points. Its count includes its share of the bonds, so a formally empty shell has one too.", "Energies are from the Fermi level, and states are counted down to −12 eV, or −17 for Al 3p. A shell may have gaps between its marks, so its centre is a mean and needn't be a level. Weight in a distant band can pull a mark far out, and the centre too.", "Densities of states are of both spins, and are converged to about 5%, except beside narrow peaks and in dips. Those at the Fermi level are averaged over about 0.1 eV, so beside a steep edge they take in its tail.", "The rest of the states lies in shells that aren't named, such as most elements' outer s, or in no orbital, as between the atoms. Most metals' empty p shells aren't projected on, so their neighbours' counts and shares take in part of that weight.", "The empty d shell of Ca is projected on for the shares, and not for the counts.", "The d shell of Ca is wide enough to take in part of the neighbours' states, so its weight at the Fermi level can be too high.", "These states are calculated without spin–orbit coupling, which would split Au 5d."], "values": {"filled_shells": {"Au 5d": {"electrons_per_atom": 9.6, "centre_eV": -5.65, "lower_mark_eV": -6.6, "upper_mark_eV": -4.5}, "Al 3p": {"electrons_per_atom": 2.5, "centre_eV": -3.3, "lower_mark_eV": -7.3, "upper_mark_eV": -0.6}}, "states_at_the_fermi_level_per_eV_per_atom": 0.35, "mean_states_per_eV_per_atom_in_ranges_from_the_fermi_level": {"−1.5 to 0 eV": 0.38, "−0.3 to 0 eV": 0.34, "0 to 0.3 eV": 0.36, "0 to 1.5 eV": 0.35}, "shares_at_the_fermi_level_percent": {"Al 3p": 49, "Ca 3d": 25, "Au 5d": 6, "the rest": 20}, "states_at_the_fermi_level_per_eV_per_atom_of_its_element": {"Ca 3d": 0.42, "Au 5d": 0.068, "Al 3p": 0.35}}, "structure": {"cell": {"a": 15.944, "b": 4.334, "c": 9.66, "beta": 125.3}, "sites": [["Ca", "2a", 0, 0, 0], ["Ca", "4i", 0.3051, 0, 0.3047], ["Au", "4i", 0.1211, 0, 0.8425], ["Au", "4i", 0.3397, 0, 0.7179], ["Al", "2c", 0, 0, 0.5], ["Al", "4i", 0.1485, 0, 0.4197], ["Al", "4i", 0.3222, 0, 0.9748], ["Al", "4i", 0.4969, 0, 0.701]], "relaxed_in": "r²SCAN", "starting_structure": "a calculated one from the Alexandria database"}, "ground_state": {"method": "r²SCAN", "program": "our DFT code", "energy_above_hull_meV_per_atom": 16, "magnetic_order": "none"}, "notes_on_the_results": {"notes": ["Within 1.5 eV of the Fermi level the density of states, per eV and atom and averaged over about 0.1 eV, is highest (0.41) at −0.95 eV. Within 1.5 eV of the Fermi level it is lowest (0.31) at the upper end of that range."]}, "run_times": {"this_property": ["Our DFT code, r²SCAN single point with density of states, 2 runs (14 atoms, 9×9×9 k-mesh, 17×17×17 k-mesh for the density of states): 2.5 to 2.6 min each on 16 vCPUs (AMD EPYC).", "Of these, the runs added for the analysis of the shells (methods run: r²SCAN) used 41 vCPU-minutes.", "Of these, the runs added for the analysis of the Fermi level (methods run: r²SCAN) used 41 vCPU-minutes.", "A calculation may also rest on runs that weren't added for it."]}}